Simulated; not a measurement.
{"formula": "Au2(Se2O5)(SeO3)2", "space_group": "C2/c", "property": "elastic stiffness", "method": {"name": "r²SCAN, from the stresses under strains of about 1% with the atoms relaxed, at 0 K", "program": "dft", "known_error": "In our tests of r²SCAN on semiconductors and insulators without moments, the bulk modulus was typically 6% from the measured one (167 crystals), and the shear modulus 4%, mostly too high (57)."}, "notes": ["The constants are the independent ones, in Voigt's notation, with x along a and y in the plane of a and b.", "The first three moduli are a polycrystal's, as Hill's means of Reuss's and Voigt's bounds, and they give the sound speeds and the Debye temperature. The hydrostatic bulk modulus is a single crystal's, in the limit of zero pressure. The minimum conductivity is Cahill's estimate of what vibrations alone would carry in the same solid fully disordered, at high temperature, and isn't the crystal's.", "An elastically stable crystal can still have unstable vibrations.", "The values leave out spin–orbit coupling.", "The remaining notes are on the crystal's structure and ground state.", "In our tests on compounds of Rh, Ir, Pd, Pt or Au with oxygen or a halogen, the gap in r²SCAN was typically 30 to 50% narrower than HSE06's, which may itself be too wide."], "caution": "Some of these results are doubtful; see the notes after them.", "values": {"bulk_modulus_GPa": 26.7, "shear_modulus_GPa": 11.0, "young_modulus_GPa": 29.1, "poisson_ratio": 0.32, "elastically_stable": true, "elastic_constants_GPa": {"C11": 110, "C12": 34.1, "C13": 2.6, "C22": 40.3, "C23": 11.0, "C33": 34.3, "C44": 10.9, "C55": 8.9, "C66": 6.8, "C15": -18.0, "C25": -3.5, "C35": 0.9, "C46": -4.4}, "density_g_per_cm3": 5.65, "hydrostatic_bulk_modulus_GPa": 22.4, "bulk_modulus_bounds_GPa": [22.4, 31.1], "shear_modulus_bounds_GPa": [7.6, 14.4], "universal_anisotropy_index": 4.8, "bulk_over_shear_modulus": 2.42, "young_moduli_along_x_y_z_GPa": [54.0, 26.2, 30.7], "linear_compressibilities_along_x_y_z_per_TPa": [7.13, 13.8, 23.7], "longitudinal_sound_speed_km_per_s": 2.71, "transverse_sound_speed_km_per_s": 1.4, "mean_sound_speed_km_per_s": 1.57, "debye_temperature_K": 188, "minimum_lattice_thermal_conductivity_W_per_m_K": 0.5}, "structure": {"cell": {"a": 20.503, "b": 4.189, "c": 13.412, "beta": 115.25}, "sites": [["Au", "4a", 0, 0, 0], ["Au", "4c", 0.25, 0.25, 0], ["Se", "8f", 0.0757, 0.2509, 0.2486], ["Se", "8f", 0.1675, 0.2377, 0.5877], ["O", "4e", 0, 0.0173, 0.25], ["O", "8f", 0.0342, 0.3575, 0.1096], ["O", "8f", 0.0966, 0.0102, 0.499], ["O", "8f", 0.1285, 0.0451, 0.7537], ["O", "8f", 0.1772, 0.4122, 0.4777], ["O", "8f", 0.2337, 0.0501, 0.1243]], "relaxed_in": "r²SCAN", "starting_structure": "a measured one from the Crystallography Open Database"}, "ground_state": {"method": "r²SCAN", "program": "dft", "energy_above_hull_meV_per_atom": 0, "magnetic_order": "none"}, "notes_on_the_results": {"notes": ["The crystal is so anisotropic that its polycrystal's moduli are only a rough guide."]}, "run_times": {"this_property": ["r²SCAN relaxation in a fixed cell for the elastic constants, 9 runs (34 atoms, 40 k-points): from 27 s (4 steps) to 91 s (8 steps) on 16 vCPUs (AMD EPYC), summing to 8.5 min."]}}